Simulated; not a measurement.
{"formula": "BaAg2ZrS4", "space_group": "I222", "property": "electric field gradients and quadrupole couplings", "method": {"name": "r²SCAN+rVV10", "program": "dft", "known_error": "In our tests on 74 crystals, 83 quadrupole couplings of various elements lay typically 10% from the measured ones, and within 25% four times in five, though small ones can be far off."}, "notes": ["The gradients are for atoms at rest. Vzz is the tensor's principal value of largest size. A coupling is the size of eQVzz/h, for the isotope's tabulated quadrupole moment Q (Stone, IAEA, INDC(NDS)-0833, 2021).", "The remaining notes are on the crystal's structure and ground state.", "r²SCAN+rVV10 puts Cu's and Ag's filled d levels too high, so such a compound's gap is typically 0.6 to 1.1 eV too narrow, and can close."], "caution": "Some of these results are doubtful; see the notes after them.", "values": {"sites": {"Ag": {"Vzz_1e21_V_per_m2": -14.5, "asymmetry": 0.36}, "Ba": {"Vzz_1e21_V_per_m2": -3.66, "asymmetry": 0.83, "isotope": "137Ba", "quadrupole_coupling_size_MHz": 20.9, "highest_NQR_line_MHz": 11.6}, "Zr": {"Vzz_1e21_V_per_m2": 4.71, "asymmetry": 0.26, "isotope": "91Zr", "quadrupole_coupling_size_MHz": 20.1, "highest_NQR_line_MHz": 5.94}, "S": {"Vzz_1e21_V_per_m2": 5.57, "asymmetry": 0.16, "Vzz_axis": "at 83° to its shortest bond (to Zr)", "isotope": "33S", "quadrupole_coupling_size_MHz": 9.35, "highest_NQR_line_MHz": 4.7}}}, "structure": {"cell": {"a": 6.613, "b": 7.245, "c": 8.259}, "sites": [["Ag", "4i", 0, 0, 0.3257], ["Ba", "2b", 0.5, 0, 0], ["Zr", "2d", 0, 0.5, 0], ["S", "8k", 0.1997, 0.3009, 0.1729]], "relaxed_in": "r²SCAN+rVV10", "starting_structure": "a calculated one from the Alexandria database"}, "ground_state": {"method": "r²SCAN+rVV10", "program": "dft", "energy_above_hull_meV_per_atom": 71, "magnetic_order": "none"}, "notes_on_the_results": {"notes": ["By Löwdin's projections, S's p orbital along the axis of Vzz holds 1.57 electrons, and the two across it 1.61 each on average. These counts move charge from anions to cations, so they compare only between sites with like neighbours, and to about 0.03 electron. In our tests an imbalance of under 0.2 electron followed the gradient poorly.", "Where the asymmetry is near 1, Vzz's sign and axis say little."]}, "run_times": {"this_property": ["r²SCAN+rVV10 single point with electric field gradients (8 atoms, 192 k-points): 13 s on 4 vCPUs (AMD EPYC).", "r²SCAN+rVV10 single point (8 atoms, 192 k-points): 24 s on 4 vCPUs (AMD EPYC).", "Together these used 2.5 vCPU-minutes."]}}